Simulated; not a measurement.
{"formula": "Na4Ga3Ge3O12Cl", "space_group": "P-43n", "property": "dielectric response", "method": {"name": "r²SCAN perturbation theory, at 0 K", "program": "dft", "known_error": "In our tests against measurements, in r²SCAN, electronic permittivities of main-group and closed-shell compounds were typically 4% too high (65 crystals), and static ones under 20 were 4% off (85, mostly measured at room temperature)."}, "notes": ["The indices and the reflectance, at normal incidence, hold well below the gap and above the vibrations, and the polarisability is by Clausius and Mossotti's relation.", "Tensors have x along a and y in the plane of a and b, and a Born tensor is that of the atom at its site's listed position, with a row for each direction of the field.", "The listed frequencies are harmonic, at Γ and transverse, with each degenerate set given once. Stability away from Γ wasn't calculated.", "The static permittivity is for a cell that keeps its shape, so it leaves out any part from a piezoelectric strain.", "The remaining notes are on the crystal's structure and ground state.", "The gap in r²SCAN is typically 20 to 30% too narrow, by our tests."], "structure": {"cell": {"a": 9.115}, "sites": [["Na", "8e", 0.1694, 0.1694, 0.1694], ["Ga", "6c", 0.25, 0.5, 0], ["Ge", "6d", 0.25, 0, 0.5], ["O", "24i", 0.0826, 0.3618, 0.6454], ["Cl", "2a", 0, 0, 0]], "relaxed_in": "r²SCAN", "starting_structure": "a calculated one from the Materials Cloud three-dimensional crystals database, as copied in the data set Massive Atomic Diversity"}, "values": {"static_permittivity": 5.53, "electronic_permittivity": 2.5, "ionic_permittivity": 3.03, "refractive_index": 1.58, "principal_refractive_indices": [1.582, 1.582, 1.582], "birefringence": 0.0, "reflectance_below_the_gap": 0.051, "electronic_polarisability_Å3_per_formula_unit": 30.2, "static_permittivity_tensor": [[5.53, 0, 0], [0, 5.53, 0], [0, 0, 5.53]], "electronic_permittivity_tensor": [[2.5, 0, 0], [0, 2.5, 0], [0, 0, 2.5]], "born_charges_e": [{"site": "Na", "mean": 1.04, "tensor": [[1.04, -0.02, 0], [0, 1.04, -0.02], [-0.02, 0, 1.04]]}, {"site": "Ga", "mean": 2.74, "tensor": [[3.11, 0, 0], [0, 2.56, 0.42], [0, -0.42, 2.56]]}, {"site": "Ge", "mean": 3.09, "tensor": [[3.43, 0, 0], [0, 2.92, -0.48], [0, 0.48, 2.92]]}, {"site": "O", "mean": -1.72, "tensor": [[-1.3, 0.03, 0.04], [0.16, -1.94, -0.76], [-0.02, -0.78, -1.92]]}, {"site": "Cl", "mean": -1.0}], "infrared_active_frequencies_cm-1": [78, 98, 106, 120, 181, 188, 210, 227, 248, 283, 296, 303, 522, 538, 560, 775, 779, 793], "permittivity_that_each_adds": [0.14, 0.47, 0.09, 0.0, 0.14, 0.1, 0.47, 0.18, 0.08, 0.35, 0.15, 0.06, 0.07, 0.23, 0.05, 0.06, 0.36, 0.01], "other_optical_frequencies_cm-1": [76, 78, 104, 110, 110, 149, 160, 175, 178, 190, 195, 202, 205, 213, 219, 243, 250, 266, 274, 282, 301, 357, 380, 477, 478, 479, 511, 516, 546, 563, 756, 792, 851, 859, 861, 864, 876], "highest_polar_longitudinal_frequency_cm-1": 854}, "ground_state": {"method": "r²SCAN", "program": "dft", "energy_above_hull_meV_per_atom": 0, "magnetic_order": "none"}, "notes_on_the_results": {"notes": ["Of the 3.03 that the ions add to the mean permittivity, 0.47 comes from the vibration at 98 cm⁻¹ (kinetic energy 34% Cl, 34% O, 20% Na and 12% Ge), 0.47 from that at 210 cm⁻¹ (56% Na, 21% Cl and 19% O) and 0.36 from that at 779 cm⁻¹ (88% O). The lowest vibration that adds 0.1 or more is at 78 cm⁻¹ (35% Ga, 35% O and 24% Ge), and adds 0.14. The polar vibrations' mean frequency, weighted by what each adds and taken over inverse squares, is 164 cm⁻¹.", "The lowest optical vibration's kinetic energy is 29% Cl, 28% Na, 18% O and 16% Ga, and the highest one's 89% O and 11% Ge."]}, "run_times": {"this_property": ["r²SCAN DFPT Γ-point phonons, permittivity and Born charges with their ground state (46 atoms, 3×3×3 k-mesh, further k-points of its own for the field's response): 3.5 min on 16 vCPUs (Intel Xeon)."]}}